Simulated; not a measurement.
{"formula": "DyBi2O4Cl", "space_group": "P4/mmm", "property": "phonon spectrum", "method": {"name": "harmonic phonons by finite displacements in r²SCAN", "program": "Our DFT code for the forces and phonopy 4.13 for the interpolation, with our own scripts for the force constants and sums", "known_error": "In our tests of r²SCAN on insulators without moments, the highest optical frequency at Γ, without any longitudinal shift, was typically 1.3% from the measured one (91 crystals) and the entropy at 298 K 1.2% (62), with nine in ten within about 6 and 4%, but one soft polar mode was 30% too low."}, "notes": ["The force constants are from frozen waves at 7 distinct wavevectors, on a superlattice that is at least 10 Å across.", "The LO–TO splitting is from Born charges and ε∞ found by perturbation theory in our DFT code with r²SCAN.", "The sums over the modes are given whether or not the crystal survives to each temperature, and leave out anharmonicity and thermal expansion.", "The sums also lack the part of the 4f electrons that are held in the core.", "An instability between the calculated wavevectors could be missed, as could a weak one to a uniform strain.", "The Debye temperature is that of a Debye spectrum with the same mean frequency, and can lie far from the usual one, which rests on the sound waves.", "The dispersion's lines are in the reciprocal axes of the conventional cell, and run from Γ up to the wave that doubles the primitive cell. A point with * is interpolated, which is least sure for the lowest branches, and can make a real mode imaginary. At ζ = 0 the longitudinal modes have their shift for that direction.", "The vibrations are calculated without spin–orbit coupling, which can shift them with such heavy atoms.", "Our tests of these vibrations against measurement had no crystal with a partly filled 4f shell in the core.", "The remaining notes are on the crystal's structure and ground state.", "Dy is calculated as trivalent, with its 4f electrons held in the core, so their moment and levels are left out. Its PAW file is pslibrary's, regenerated with an added f projector that was set by agreement with VASP.", "The gap in r²SCAN is typically 20 to 30% too narrow, by our tests.", "With spin–orbit coupling a gap in r²SCAN is usually too narrow, so it needn't be nearer the real one than the gap without.", "The ground state's values with spin–orbit coupling are our DFT code's without it, plus the changes that VASP finds in r²SCAN, since our DFT code can't add it with our PAW files that hold 4f electrons in the core."], "caution": "The crystal's structure or ground state is in some doubt; see the notes after the results.", "values": {"has_imaginary_modes": false, "highest_frequency_cm-1": 593, "optical_frequencies_at_gamma_cm-1": [58, 58, 94, 94, 107, 109, 109, 126, 199, 277, 277, 284, 284, 316, 430, 439, 470, 470, 473, 473, 553], "frequencies_at_zone_boundary_cm-1": {"Z": [21, 21, 43, 55, 55, 94, 94, 107, 107, 109, 170, 198, 277, 277, 285, 285, 316, 439, 470, 470, 473, 473, 535, 552], "X": [69, 71, 74, 94, 101, 103, 108, 110, 128, 149, 169, 172, 254, 378, 384, 396, 398, 412, 413, 430, 454, 495, 507, 526], "R": [70, 70, 82, 89, 103, 104, 106, 109, 127, 140, 171, 174, 255, 378, 385, 397, 399, 412, 413, 429, 453, 500, 506, 522], "M": [99, 99, 111, 114, 118, 129, 129, 131, 137, 137, 184, 184, 192, 221, 261, 278, 297, 297, 392, 392, 475, 550, 561, 593], "A": [100, 100, 114, 116, 122, 122, 127, 127, 138, 138, 184, 184, 192, 221, 261, 278, 298, 298, 391, 391, 477, 548, 571, 584]}, "dispersion_cm-1": {"(ζ, 0, 0)": {"ζ = 0": [0, 0, 0, 58, 58, 94, 107, 109, 109, 121, 126, 199, 277, 284, 284, 316, 424, 430, 439, 470, 473, 473, 551, 553], "ζ = 1/8*": [18, 32, 49, 62, 72, 95, 106, 108, 112, 124, 133, 189, 287, 292, 295, 321, 425, 425, 433, 468, 470, 478, 544, 552], "ζ = 1/4*": [42, 56, 67, 84, 94, 98, 105, 107, 116, 131, 150, 175, 280, 316, 324, 347, 415, 424, 430, 460, 460, 487, 531, 544], "ζ = 3/8*": [63, 68, 69, 94, 102, 102, 107, 108, 126, 142, 166, 169, 262, 354, 364, 370, 405, 415, 439, 444, 444, 493, 516, 532], "ζ = 1/2": [69, 71, 74, 94, 101, 103, 108, 110, 128, 149, 169, 172, 254, 378, 384, 396, 398, 412, 413, 430, 454, 495, 507, 526]}, "(ζ, ζ, 0)": {"ζ = 0": [0, 0, 0, 58, 58, 94, 107, 109, 109, 121, 126, 199, 277, 284, 284, 316, 424, 430, 439, 470, 473, 473, 551, 553], "ζ = 1/8*": [27, 34, 71, 74, 75, 100, 104, 106, 122, 127, 134, 184, 266, 270, 313, 334, 423, 426, 437, 459, 462, 490, 540, 557], "ζ = 1/4*": [62, 66, 90, 99, 101, 109, 109, 112, 131, 152, 155, 166, 237, 260, 291, 343, 385, 407, 436, 442, 444, 529, 530, 568], "ζ = 3/8*": [91, 94, 100, 104, 113, 122, 123, 124, 130, 151, 175, 177, 220, 244, 262, 313, 315, 330, 407, 413, 466, 542, 555, 584], "ζ = 1/2": [99, 99, 111, 114, 118, 129, 129, 131, 137, 137, 184, 184, 192, 221, 261, 278, 297, 297, 392, 392, 475, 550, 561, 593]}, "(0, 0, ζ)": {"ζ = 0": [0, 0, 0, 58, 58, 94, 94, 109, 109, 126, 161, 199, 277, 277, 284, 284, 316, 439, 470, 470, 473, 473, 534, 553], "ζ = 1/8*": [8, 8, 15, 58, 58, 94, 94, 109, 109, 124, 163, 199, 277, 277, 284, 284, 316, 439, 470, 470, 473, 473, 535, 552], "ζ = 1/4*": [14, 14, 29, 57, 57, 94, 94, 108, 108, 118, 166, 199, 277, 277, 285, 285, 316, 439, 470, 470, 473, 473, 535, 552], "ζ = 3/8*": [19, 19, 39, 56, 56, 94, 94, 107, 107, 111, 169, 198, 277, 277, 285, 285, 316, 439, 470, 470, 473, 473, 535, 552], "ζ = 1/2": [21, 21, 43, 55, 55, 94, 94, 107, 107, 109, 170, 198, 277, 277, 285, 285, 316, 439, 470, 470, 473, 473, 535, 552]}}, "density_of_states": {"bin_width_cm-1": 40, "percent_of_modes": [1, 8, 24, 11, 7, 1, 6, 6, 5, 4, 9, 7, 3, 8, 2]}, "mean_frequency_cm-1": 260, "mean_frequency_by_element_cm-1": {"Dy": 130, "Bi": 116, "O": 399, "Cl": 117}, "debye_temperature_of_the_mean_frequency_K": 498, "widest_gap_cm-1": 0, "zero_point_energy_meV_per_atom": 48.3, "vibrational_free_energy_meV_per_atom": {"50 K": 48, "100 K": 45, "200 K": 30, "298 K": 6, "600 K": -107, "1000 K": -315}, "vibrational_entropy_J_per_K_mol_atoms": {"50 K": 3.0, "100 K": 9.1, "200 K": 19.5, "298 K": 27.4, "600 K": 43.3, "1000 K": 55.7}, "isochoric_heat_capacity_J_per_K_mol_atoms": {"50 K": 6.0, "100 K": 11.7, "200 K": 18.2, "298 K": 21.2, "600 K": 23.9, "1000 K": 24.5}, "isochoric_specific_heat_at_298_K_J_per_g_K": 0.25, "mean_on_site_force_constant_N_per_m": {"Dy": 194, "Bi": 223, "O": 162, "Cl": 31}, "rms_displacement_along_one_axis_at_298_K_Å": {"Dy": 0.075, "Bi": 0.075, "O": 0.084, "Cl": 0.131}, "rms_displacement_along_one_axis_at_0_K_Å": {"Dy": 0.031, "Bi": 0.03, "O": 0.055, "Cl": 0.065}, "rms_displacement_by_axis_at_298_K_Å": {"Dy": {"c": 0.087, "perpendicular to c": 0.069}, "Bi": {"c": 0.076, "perpendicular to c": 0.074}, "O": {"c": 0.094, "perpendicular to c": 0.078}, "Cl": {"c": 0.136, "perpendicular to c": 0.128}}}, "structure": {"cell": {"a": 3.858, "c": 8.976}, "sites": [["Dy", "1a", 0, 0, 0], ["Bi", "2h", 0.5, 0.5, 0.2771], ["O", "4i", 0, 0.5, 0.1534], ["Cl", "1b", 0, 0, 0.5]], "relaxed_in": "r²SCAN", "starting_structure": "a measured one from the Crystallography Open Database"}, "ground_state": {"method": "r²SCAN", "program": "our DFT code", "energy_above_hull_meV_per_atom": 0, "magnetic_order_without_4f_moments": "none"}, "notes_on_the_results": {"notes": ["The optical frequencies at Γ are without the shift of the longitudinal modes, which takes none above the highest.", "The zone's boundary is listed only where a wave doubles the cell. The softest mode there has 68% of its kinetic energy on Bi and 24% on Dy, and moves the atoms mostly perpendicular to c.", "The spectrum has no gap wider than 6 cm⁻¹.", "The remaining notes are on the crystal's structure and ground state.", "The ground state's band edges weren't searched for again with spin–orbit coupling, so its gap with that may be too wide."]}, "run_times": {"this_property": ["Our DFT code, r²SCAN single point, 9 runs (8 atoms, 256 k-points): 11 to 32 s each on 4 vCPUs (AMD EPYC), summing to 4.2 min.", "Our DFT code, r²SCAN single point, 24 runs: from 13 s (16 atoms, 128 k-points) to 44 s (32 atoms, 64 k-points) on 16 vCPUs (AMD EPYC), summing to 9.2 min.", "Our DFT code, r²SCAN DFPT permittivity and Born charges with their ground state (8 atoms, 100 k-points, 400-point k-mesh for the field's response in a reduced basis, 1,176-point k-mesh for the sum of the electric susceptibility): 2.1 min on 4 vCPUs (AMD EPYC).", "phonopy, phonon spectrum and thermal properties from given force constants (8 atoms): 2 s on 4 vCPUs (AMD EPYC).", "phonopy, phonon density of states from given force constants (8 atoms): 2 s on 4 vCPUs (AMD EPYC).", "phonopy, phonon dispersion from given force constants (8 atoms): 2 s on 4 vCPUs (AMD EPYC).", "Together these used 2.9 vCPU-hours."]}}